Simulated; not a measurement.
{"formula": "Al2O3", "crystal": "Al2O3", "space_group": "R-3c", "property": "how much a point defect lowers the lattice thermal conductivity", "of": {"defect": "Se on O's site", "site": "18e (0.3063, 0, 0.25)", "charge": 4, "unpaired_electrons": 0, "guest's_distance_from_that_site_in_r²SCAN_Å": 1.23, "masses_amu": {"Se": 79.0, "O": 16.0}, "1e20_per_cm3_as_percent_of_the_atoms": 0.085}, "series": ["Defects on O's site in Al2O3, at a charge of +4, as scatterers of heat", "Se on O's site in Al2O3, at each charge, as a scatterer of heat", "Se on O's site in different crystals, at a charge of +4, as a scatterer of heat"], "method": {"programs": "VASP 6.6.1 for the forces, phono3py 4.13 for three-phonon scattering and the Boltzmann equation, FourPhonon 1.3 for four-phonon scattering, and our own scripts for the sum over the three lowest branches, isotope scattering (by Tamura's formula), relaxations, force constants and T-matrix", "steps": ["The defect's spin and starting structure were taken from a separate search of ours in VASP, among several structures.", "It was relaxed in r²SCAN in supercells of 80 and 160 sites, and from r²SCAN's structure in HSE06 and in PBEsol in 80, each at that method's own lattice constants, in a uniform background charge. Its distances and stretching constants are given for the large supercell in r²SCAN, and for the small one in the other two.", "In each of those, force constants were calculated for the guest and its first neighbours, and for any far-moved or spin-bearing atoms and their neighbours, by moves of ±0.02 Å, with symmetry used for equivalent atoms. In r²SCAN's small supercell that was done for the nearest 24 atoms, out to about the second neighbours, and every method takes the outer ones' part from there. In r²SCAN's large supercell it was also done for 5 atoms at the ends of the bonds beyond those that the strain weakens most, and every method takes their part from there. HSE06 and PBEsol take the change from the small supercell to the large one from r²SCAN. Further out, to about 8 Å, the change in the force constants comes from the defect's strain and the pure crystal's third-order constants.", "Each phonon's rate of scattering is the T-matrix's, which holds to all orders for one defect in an endless crystal (after Mingo and others, 2010). It's averaged over the defect's orientations, multiplied by the concentration, and added to the phonon's other rates. A rate that is given for a frequency is a weighted mean over the phonons within about 12% of it, each scaled to it as the fourth power (or within about 20% and as the square, for the pure crystal's). So near a sharp resonance it can be far from the rate at that very frequency. Mass and bonds interfere, so their separate parts don't add up to the whole. A resonance here is a frequency at which one scattering channel's phase shift rises through an odd multiple of π/2, where that channel scatters as strongly as it can. It may be sharp or very broad, and is counted only if the shift goes on by at least 0.1π before it falls back. The shifts are found with the crystal's spectrum smoothed over about 0.2% of its highest frequency, so a resonance that needs a sharper feature of that spectrum, such as a flat band's edge, isn't counted. In 200 tests on coarser grids of frequencies and wavevectors, 96% gave the same result within 3%. In the others the lowest resonance moved by up to 60%, or was found on only one grid.", "The pure crystal was relaxed in each method, at 0 K and with no thermal expansion. HSE06's was relaxed in r²SCAN with the hybrid's change in the forces and stress added, as found in a supercell of 80 atoms.", "Its harmonic force constants come from moving each atom by ±0.02 Å, in r²SCAN in a supercell of 160 atoms. HSE06's and PBEsol's are those, plus the method's own difference from r²SCAN in 80 atoms. Each supercell has one k-point, away from Γ, and a cutoff of 420 eV. The dipoles' long-range part has VASP's Born charges in PBEsol, and the electronic permittivity in r²SCAN from our DFT code. It's multiplied by 1.01 in HSE06 and 0.92 in PBEsol, as fitted to their distant force constants.", "Its third- and fourth-order constants were fitted to the forces in small, randomly shaken supercells, in r²SCAN and in PBEsol. HSE06 has no fit of its own. It takes r²SCAN's, with the third order multiplied by 0.99, the ratio of the two methods' cubic forces in one shaken supercell.", "The conductivity is the lattice's alone, with three-phonon, four-phonon and natural isotope scattering, and is a mean over directions unless one is named. Relaxation times were summed over a mesh of 2,535 wavevectors, except in the three lowest branches, which our own script summed over 6,000 distinct ones that crowd towards Γ. There the three- and four-phonon rates are interpolated, with the three-phonon ones near Γ calculated on meshes two and four times as fine. For longer waves than were calculated, both are taken to fall as the square of the frequency. What the full solution of the Boltzmann equation adds to the relaxation times' result was taken from a mesh of 441 wavevectors, and the tunnelling between branches was added."], "known_error": "This method missed our pass mark against measurements at 300 K. For 11 impurities that give few free carriers, r²SCAN's added thermal resistivity is typically off by a factor of 1.6, either way, where the mark was 1.5. The worst three are off by 2.5 to 3, and the conductivity itself typically by 22%. Of 21 pairs of their samples that differ clearly, 15 are in the right order. A twelfth impurity gave no result. No oxide is in that check. It's much worse for dopants that give free carriers. For five in Si, 3C-SiC and GaN, the measured added resistivity is typically four times r²SCAN's, and can be far more, probably because the carriers' own scattering is left out. So these values aren't those of a crystal with that many free carriers. The change in the force constants is cut off beyond the nearest atoms, in every method alike. Against r²SCAN's own forces for a frozen sound wave, on ten dopants, that put the bonds' part of the scattering off by about 10% in the middle of the acoustic band, and by a typical factor of 1.5 (2.7 at worst) at the lowest frequencies tested, either way. Against published calculations of 12 defects, r²SCAN's added resistivity is within 40% for nine. For three shallow dopants it's about two to four times smaller than theirs, which we haven't explained."}, "results": {"r²SCAN": {"mean_conductivity_at_300_K_without_free_carriers_W_per_m_K": {"pure": 38.8, "1e17 per cm³": 38.8, "1e18 per cm³": 38.4, "1e19 per cm³": 35.0, "1e20 per cm³": 22.0, "1e21 per cm³": 9.71}, "defects_per_cm3_that_lower_it_by": {"a tenth": 1e+19, "half": 1.5e+20}, "with_1e20_defects_per_cm3": {"fall_at_300_K_percent": 43, "added_thermal_resistivity_at_300_K_m_K_per_kW": 20, "conductivity_at_300_K_with_part_of_the_scattering_W_per_m_K": {"the change of mass alone": 32.1, "the change of the bonds alone": 24.5}, "other_conductivities_W_per_m_K": {"across c, at 300 K": {"pure": 38.9, "with_defects": 22.2}, "along c, at 300 K": {"pure": 38.7, "with_defects": 21.7}, "at 200 K": {"pure": 76.0, "with_defects": 33.4}, "at 400 K": {"pure": 26.5, "with_defects": 17.3}, "at 600 K": {"pure": 16.7, "with_defects": 12.7}, "with boundaries that limit free paths to 20 nm, at 300 K": {"pure": 13.3, "with_defects": 8.66}, "with boundaries that limit free paths to 100 nm, at 300 K": {"pure": 22.5, "with_defects": 12.2}, "with boundaries that limit free paths to 1000 nm, at 300 K": {"pure": 32.2, "with_defects": 16.8}}, "below_which_half_of_the_heat_is_carried_by_relaxation_times_at_300_K": {"frequency_THz": {"pure": 5.1}, "free_path_nm": {"pure": 53}}, "mean_scattering_rates_of_phonons_at_300_K_per_ns": {"2 THz": {"by_the_defects": 4.6, "by_their_mass_alone": 0.46, "by_their_bonds_alone": 3.6, "in_the_pure_crystal": 33}, "3 THz": {"by_the_defects": 55, "by_their_mass_alone": 3.2, "by_their_bonds_alone": 19, "in_the_pure_crystal": 75}, "4 THz": {"by_the_defects": 210, "by_their_mass_alone": 18, "by_their_bonds_alone": 77, "in_the_pure_crystal": 130}, "6 THz": {"by_the_defects": 460, "by_their_mass_alone": 140, "by_their_bonds_alone": 460, "in_the_pure_crystal": 260}, "8 THz": {"by_the_defects": 400, "by_their_mass_alone": 71, "by_their_bonds_alone": 390, "in_the_pure_crystal": 360}, "12 THz": {"by_the_defects": 310, "by_their_mass_alone": 30, "by_their_bonds_alone": 310, "in_the_pure_crystal": 350}}}, "lowest_resonance": {"frequency_THz": 3.4}, "the_guest's_neighbours": [{"to": "1 O", "distance_Å": 1.75, "stretching_constant_eV_per_Å2": 22.4}, {"to": "1 O", "distance_Å": 1.76, "stretching_constant_eV_per_Å2": 21.2}, {"to": "1 Al", "distance_Å": 2.46, "stretching_constant_eV_per_Å2": 4.8}, {"to": "1 Al", "distance_Å": 2.84, "stretching_constant_eV_per_Å2": 2.3}, {"to": "1 Al", "distance_Å": 2.93, "stretching_constant_eV_per_Å2": 1.3}, {"to": "1 Al", "distance_Å": 3.1, "stretching_constant_eV_per_Å2": 0.4}], "O's_neighbours_in_the_pure_crystal": [{"to": "2 Al", "distance_Å": 1.85, "stretching_constant_eV_per_Å2": 6.7}, {"to": "2 Al", "distance_Å": 1.97, "stretching_constant_eV_per_Å2": 1.5}], "principal_stiffnesses_against_moving_that_atom_alone_eV_per_Å2": {"Se": [9.6, 30.8, 35.3], "O in the pure crystal": [12.8, 19.9, 25.5]}}, "HSE06": {"mean_conductivity_at_300_K_without_free_carriers_W_per_m_K": {"pure": 36.7, "1e17 per cm³": 36.6, "1e18 per cm³": 36.3, "1e19 per cm³": 33.2, "1e20 per cm³": 21.1, "1e21 per cm³": 9.35}, "defects_per_cm3_that_lower_it_by": {"a tenth": 1.1e+19, "half": 1.6e+20}, "with_1e20_defects_per_cm3": {"fall_at_300_K_percent": 42, "added_thermal_resistivity_at_300_K_m_K_per_kW": 20, "conductivity_at_300_K_with_part_of_the_scattering_W_per_m_K": {"the change of mass alone": 30.6, "the change of the bonds alone": 23.4}, "other_conductivities_W_per_m_K": {"across c, at 300 K": {"pure": 36.7, "with_defects": 21.3}, "along c, at 300 K": {"pure": 36.6, "with_defects": 20.8}, "at 200 K": {"pure": 71.3, "with_defects": 31.9}, "at 400 K": {"pure": 25.2, "with_defects": 16.7}, "at 600 K": {"pure": 15.9, "with_defects": 12.2}, "with boundaries that limit free paths to 20 nm, at 300 K": {"pure": 12.9, "with_defects": 8.47}, "with boundaries that limit free paths to 100 nm, at 300 K": {"pure": 21.5, "with_defects": 11.9}, "with boundaries that limit free paths to 1000 nm, at 300 K": {"pure": 30.5, "with_defects": 16.2}}, "below_which_half_of_the_heat_is_carried_by_relaxation_times_at_300_K": {"frequency_THz": {"pure": 5.1}, "free_path_nm": {"pure": 51}}, "mean_scattering_rates_of_phonons_at_300_K_per_ns": {"2 THz": {"by_the_defects": 5.0, "by_their_mass_alone": 0.47, "by_their_bonds_alone": 4.0, "in_the_pure_crystal": 35}, "3 THz": {"by_the_defects": 66, "by_their_mass_alone": 3.3, "by_their_bonds_alone": 20, "in_the_pure_crystal": 80}, "4 THz": {"by_the_defects": 210, "by_their_mass_alone": 19, "by_their_bonds_alone": 86, "in_the_pure_crystal": 140}, "6 THz": {"by_the_defects": 470, "by_their_mass_alone": 140, "by_their_bonds_alone": 470, "in_the_pure_crystal": 280}, "8 THz": {"by_the_defects": 400, "by_their_mass_alone": 68, "by_their_bonds_alone": 390, "in_the_pure_crystal": 380}, "12 THz": {"by_the_defects": 310, "by_their_mass_alone": 30, "by_their_bonds_alone": 320, "in_the_pure_crystal": 380}}}, "lowest_resonance": {"frequency_THz": 3.4}, "the_guest's_neighbours": [{"to": "2 O", "distance_Å": 1.75, "stretching_constant_eV_per_Å2": 23.5}, {"to": "1 Al", "distance_Å": 2.48, "stretching_constant_eV_per_Å2": 4.5}, {"to": "1 Al", "distance_Å": 2.83, "stretching_constant_eV_per_Å2": 2.8}, {"to": "1 Al", "distance_Å": 2.91, "stretching_constant_eV_per_Å2": 1.6}, {"to": "1 Al", "distance_Å": 3.12, "stretching_constant_eV_per_Å2": 0.4}], "O's_neighbours_in_the_pure_crystal": [{"to": "2 Al", "distance_Å": 1.85, "stretching_constant_eV_per_Å2": 6.4}, {"to": "2 Al", "distance_Å": 1.97, "stretching_constant_eV_per_Å2": 1.4}], "principal_stiffnesses_against_moving_that_atom_alone_eV_per_Å2": {"Se": [9.4, 32.8, 37.5], "O in the pure crystal": [12.7, 19.8, 25.4]}}, "PBEsol": {"mean_conductivity_at_300_K_without_free_carriers_W_per_m_K": {"pure": 35.9, "1e17 per cm³": 35.9, "1e18 per cm³": 35.5, "1e19 per cm³": 32.4, "1e20 per cm³": 20.6, "1e21 per cm³": 9.05}, "defects_per_cm3_that_lower_it_by": {"a tenth": 1e+19, "half": 1.5e+20}, "with_1e20_defects_per_cm3": {"fall_at_300_K_percent": 43, "added_thermal_resistivity_at_300_K_m_K_per_kW": 21, "conductivity_at_300_K_with_part_of_the_scattering_W_per_m_K": {"the change of mass alone": 29.8, "the change of the bonds alone": 22.7}, "other_conductivities_W_per_m_K": {"across c, at 300 K": {"pure": 36.1, "with_defects": 20.8}, "along c, at 300 K": {"pure": 35.5, "with_defects": 20.0}, "at 200 K": {"pure": 69.5, "with_defects": 30.9}, "at 400 K": {"pure": 24.7, "with_defects": 16.2}, "at 600 K": {"pure": 15.6, "with_defects": 11.8}, "with boundaries that limit free paths to 20 nm, at 300 K": {"pure": 12.7, "with_defects": 8.3}, "with boundaries that limit free paths to 100 nm, at 300 K": {"pure": 21.2, "with_defects": 11.6}, "with boundaries that limit free paths to 1000 nm, at 300 K": {"pure": 29.9, "with_defects": 15.8}}, "below_which_half_of_the_heat_is_carried_by_relaxation_times_at_300_K": {"frequency_THz": {"pure": 5.0}, "free_path_nm": {"pure": 49}}, "mean_scattering_rates_of_phonons_at_300_K_per_ns": {"2 THz": {"by_the_defects": 5.5, "by_their_mass_alone": 0.53, "by_their_bonds_alone": 4.3, "in_the_pure_crystal": 36}, "3 THz": {"by_the_defects": 71, "by_their_mass_alone": 3.8, "by_their_bonds_alone": 22, "in_the_pure_crystal": 81}, "4 THz": {"by_the_defects": 270, "by_their_mass_alone": 25, "by_their_bonds_alone": 100, "in_the_pure_crystal": 140}, "6 THz": {"by_the_defects": 460, "by_their_mass_alone": 130, "by_their_bonds_alone": 470, "in_the_pure_crystal": 280}, "8 THz": {"by_the_defects": 370, "by_their_mass_alone": 63, "by_their_bonds_alone": 370, "in_the_pure_crystal": 360}, "12 THz": {"by_the_defects": 310, "by_their_mass_alone": 30, "by_their_bonds_alone": 310, "in_the_pure_crystal": 380}}}, "lowest_resonance": {"frequency_THz": 3.4}, "the_guest's_neighbours": [{"to": "1 O", "distance_Å": 1.77, "stretching_constant_eV_per_Å2": 20.1}, {"to": "1 O", "distance_Å": 1.78, "stretching_constant_eV_per_Å2": 18.8}, {"to": "1 Al", "distance_Å": 2.47, "stretching_constant_eV_per_Å2": 5.5}, {"to": "1 Al", "distance_Å": 2.81, "stretching_constant_eV_per_Å2": 2.7}, {"to": "1 Al", "distance_Å": 2.93, "stretching_constant_eV_per_Å2": 1.3}, {"to": "1 Al", "distance_Å": 3.17, "stretching_constant_eV_per_Å2": 0.7}], "O's_neighbours_in_the_pure_crystal": [{"to": "2 Al", "distance_Å": 1.86, "stretching_constant_eV_per_Å2": 6.4}, {"to": "2 Al", "distance_Å": 1.97, "stretching_constant_eV_per_Å2": 1.6}], "principal_stiffnesses_against_moving_that_atom_alone_eV_per_Å2": {"Se": [10.3, 28.5, 32.0], "O in the pure crystal": [11.6, 18.5, 23.9]}}}, "agreement": "At 300 K, 1e20 of these defects per cm³ lower the mean conductivity by 43% in r²SCAN, 42% in HSE06 and 43% in PBEsol. So the methods agree closely on the added resistivity, whose largest value is 1.06 times the smallest. Beside that of the O that it replaces, the guest's mean stiffness is 30% higher in r²SCAN, 38% higher in HSE06 and 31% higher in PBEsol. In every method the change of the bonds alone scatters more than that of mass. The lowest resonance is at 3.4 THz in r²SCAN, 3.4 THz in HSE06 and 3.4 THz in PBEsol.", "structure": {"host": {"cell_in_Å": {"r²SCAN": {"a": 4.754, "c": 12.98}, "HSE06": {"a": 4.751, "c": 12.973}, "PBEsol": {"a": 4.773, "c": 13.008}}, "sites_in_r²SCAN": [["Al", "12c", 0.0, 0.0, 0.1482], ["O", "18e", 0.3063, 0.0, 0.25]], "starting_structure": "a measured one from the Crystallography Open Database"}, "the_guest's_place_in_r²SCAN_as_fractions_of_the_cell": [0.054, 0.0, 0.271], "nearby_atoms_in_r²SCAN_in_Å_from_the_guest_with_x_along_a_and_y_in_the_plane_of_a_and_b": [["Se", 0.0, 0.0, 0.0], ["O", -1.07, -1.34, -0.37], ["O", -1.01, 1.41, -0.33], ["Al", -0.24, -0.02, 2.45], ["O", 0.53, 1.57, 1.97], ["O", 0.73, -1.5, 1.97], ["O", -1.97, -0.1, 1.94], ["Al", 2.27, -1.56, 0.71], ["Al", -0.26, 2.83, 0.62], ["Al", 2.18, 1.49, -1.26], ["O", 0.51, -1.51, -2.49], ["O", 0.68, 1.43, -2.5], ["Al", -0.25, -2.78, -1.19], ["Al", -2.67, -1.37, 0.61], ["Al", -0.25, 0.0, -3.09], ["O", 1.38, 2.8, -0.27], ["O", 1.38, -2.8, -0.27], ["O", -1.93, 0.1, -2.49]]}, "notes": {"on all the methods": ["These values are for this defect alone, spread at random, with no clusters or precipitates. The higher concentrations may be far more than the crystal can dissolve.", "A charged defect comes with free carriers or with other defects that balance its charge, and their own scattering is left out, as is any heat that carriers conduct. For a shallow dopant, the free carriers can scatter more than the dopant does.", "The charge's pull on the ions is included only within the supercell. In 16 tests in r²SCAN, carrying it on to 11 Å by Coulomb's law typically raised the added resistivity by about 10% (from −4 to +21%), so it's probably a little low here, unless other charges screen that pull. The rates at the lowest frequencies typically rose by half, and at most nearly threefold, while some others fell. In 56 more tests it moved the lowest resonance by over 10% in about a tenth, and at most by a factor of two.", "In r²SCAN the guest has moved 1.2 Å off the site of the O that it replaces, so it isn't a plain substitution, and is more like an interstitial beside a vacancy.", "Spin–orbit coupling is left out.", "In r²SCAN, the added resistivity at 1e20 per cm³ changes by 0.31% without the finest mesh of wavevectors, by relaxation times, and by 1.2% if the second neighbours' own force constants come from the strain alone.", "One of the pure crystal's shear moduli can be found from its long waves in two ways, which elasticity requires to agree. As speeds of sound, they differ by 7% in r²SCAN, probably from errors in the supercell's most distant force constants. ", "The pure crystal's own force constants and scattering rates were calculated once beforehand, in 304 core-hours, which the runs below leave out.", "VASP prints its BRMIX warning once in a charged cell's first, rough run, since that starts from neutral atoms' density. That one is harmless."]}, "run_times": ["r²SCAN relaxation in VASP, 3 runs (80 to 160 atoms): 315 to 1,576 s each on 16 vCPUs (AMD EPYC, Intel Xeon).", "r²SCAN force constants in VASP, 15 runs (80 to 160 atoms): 1,313 to 2,807 s each on 16 vCPUs (AMD EPYC, Intel Xeon).", "the change in the force constants, and the supercell's stability, 10 runs: 1 to 3 s each on 4 vCPUs (AMD EPYC, Intel Xeon).", "the T-matrix, and the Boltzmann equation in phono3py, 3 runs: 345 to 491 s each on 16 vCPUs (AMD EPYC).", "the scattering's phase shifts, for any resonances, 3 runs: 143 to 218 s each on 16 vCPUs (AMD EPYC).", "HSE06 relaxation in VASP (80 atoms): 585 s on 16 vCPUs (AMD EPYC).", "HSE06 force constants in VASP, 6 runs (80 atoms): 2,134 to 4,089 s each on 16 vCPUs (AMD EPYC, Intel Xeon).", "PBEsol relaxation in VASP (80 atoms): 233 s on 16 vCPUs (AMD EPYC).", "PBEsol force constants in VASP (80 atoms): 2,432 s on 16 vCPUs (AMD EPYC)."]}